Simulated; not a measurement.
{"formula": "CeMnBr6", "space_group": "P-31m", "property": "orbital make-up of the electronic states", "method": {"name": "r²SCAN+U+rVV10 (U = 1.7 eV on Mn), with Löwdin's projections of the states", "program": "our DFT code", "known_error": "In our tests on eleven compounds of Cr to Ni, VASP's U, which acts on other orbitals than our DFT code's, gave the d states 1 to 9 points more of the valence edge, in one made the lowest empty state another band's, and moved the d states' centre up by up to 0.4 eV and the anion's p down by up to 0.6 in the five where those were compared, while another choice of orbitals often changes a share by 10 to 60% of itself."}, "notes": ["Our DFT code projects the states on free atoms' orbitals, made orthogonal by Löwdin's method, and our own script averages over energy, so counts and shares are approximate.", "A shell's centre is the mean energy of the middle 80% of its filled states, over all its element's atoms, and its marks are the means around their 10% and 90% points. Its count includes its share of the bonds, so a formally empty shell has one too.", "Energies are from the valence-band top, and states are counted down to −12 eV, or −17 for Ce 5d and Br 4p. A shell may have gaps between its marks, so its centre is a mean and needn't be a level. Weight in a distant band can pull a mark far out, and the centre too.", "The U lowers the filled states of the shell that it acts on and raises the empty ones, so these figures depend on its size.", "The shares of the highest filled and the lowest empty state are means over any states that are degenerate with them. Those within 0.3 eV can differ, since a flatter band nearby can outweigh that state.", "The rest of the states lies in shells that aren't named, such as most elements' outer s, or in no orbital, as between the atoms. Most metals' empty p shells aren't projected on, so their neighbours' counts and shares take in part of that weight.", "The d shell of Ce is wide enough to take in part of the neighbours' states, so its weight in the filled states can be too high.", "These states are calculated without spin–orbit coupling, which would split Br 4p and Ce 4f.", "The remaining notes are on the crystal's structure and ground state.", "r²SCAN leaves the 4f electron of trivalent Ce at the Fermi level, which can make an insulator a metal. A partly filled 4f shell has several states in r²SCAN, and a calculation can end in one that is up to 0.1 eV per atom above the lowest.", "In our tests on five chlorides and bromides, the gap in r²SCAN with a U was up to 1.5 eV too narrow.", "r²SCAN+U+rVV10 can choose the wrong magnetic order, or give one to a crystal that really has none."], "caution": "The crystal's structure or ground state is in some doubt; see the notes after the results.", "structure": {"cell": {"a": 6.645, "c": 6.858}, "sites": [["Ce", "1a", 0, 0, 0], ["Mn", "1b", 0, 0, 0.5], ["Br", "6k", 0.3223, 0, 0.2614]], "relaxed_in": "r²SCAN+U+rVV10 (U = 1.7 eV on Mn)", "starting_structure": "a calculated one from the Alexandria database"}, "values": {"filled_shells": {"Ce 5d": {"electrons_per_atom": 2.0, "centre_eV": null, "lower_mark_eV": null, "upper_mark_eV": -1.4}, "Ce 4f": {"electrons_per_atom": 1.0, "centre_eV": -1.05, "lower_mark_eV": -1.9, "upper_mark_eV": -0.4}, "Mn 3d": {"electrons_per_atom": 5.2, "centre_eV": -3.2, "lower_mark_eV": -3.9, "upper_mark_eV": -1.0}, "Br 4p": {"electrons_per_atom": 5.3, "centre_eV": -1.68, "lower_mark_eV": -3.1, "upper_mark_eV": -0.6}}, "shares_within_0.3_eV_of_the_valence_band_top_percent": {"Br 4p": 76, "Mn 3d": 19, "Ce 4f": 4, "Ce 5d": 1, "the rest": 1}, "shares_within_0.3_eV_of_the_conduction_band_bottom_percent": {"Ce 4f": 96, "Br 4p": 4}, "shares_of_the_highest_filled_state_percent": {"Br 4p": 78, "Mn 3d": 19, "Ce 4f": 2, "Ce 5d": 1}, "shares_of_the_lowest_empty_state_percent": {"Ce 4f": 100}, "other_spins_edge_below_the_valence_band_top_eV": 0.21, "other_spins_edge_above_the_conduction_band_bottom_eV": 0.04, "top_and_bottom_have_opposite_spins": false}, "ground_state": {"method": "r²SCAN+U+rVV10", "program": "our DFT code", "energy_above_hull_meV_per_atom": 54, "magnetic_order": "ferromagnetic", "kind_of_order_is_decided_in_this_method": false}, "notes_on_the_results": {"notes": ["Part of Ce 5d lies far down, among the s bands, which pull its lower mark down to −13.9 eV, and can pull its centre too, which comes out at −3.68 eV, so neither is given as a value.", "The remaining notes are on the crystal's structure and ground state.", "The crystal's relaxation began in space group C2/m with 8 atoms in the primitive cell, and ended within 0.03 Å of the higher symmetry of space group P-31m.", "The magnetic order is undecided, since the lowest states are too close to rank with confidence.", "Its Ce comes out tetravalent, with no moment, which is doubtful in a compound without N, O, F or Cl: in our tests Ce was trivalent in all 30 such compounds that had a gap and a measured structure, though most of their formulas ask for that. So the real crystal, if it exists, may have moments on Ce, and then a narrower gap or none, whatever the method's usual error."]}, "run_times": {"this_property": ["Our DFT code, r²SCAN+U+rVV10 single point with density of states (8 atoms, 5×5×5 k-mesh, 800-point k-mesh for the density of states, spin-polarised): 86 s on 16 vCPUs (Intel Xeon)."]}}